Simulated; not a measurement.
{"formula": "CeRhIn5", "space_group": "P4/mmm", "property": "a calculation that gave no result", "of": "relaxed structure and ground state", "method": {"name": "optB86b-vdW", "program": "VASP 6.6.1", "in_general": "The crystal is relaxed with density functional theory in VASP, a plane-wave PAW code, using optB86b-vdW, a nonlocal van der Waals functional, with spin. DFT starts from a learned potential's guess (PET-MAD or PET-OMat) where that lies near the starting structure, and from the starting structure too where the guess goes far. A few collinear magnetic orders are tried wherever a moment survives, and the relaxation keeps the starting symmetry unless such an order lowers it. All this is at 0 K, for perfectly ordered crystals, without zero-point energy, spin–orbit coupling or a Hubbard U. VASP gives the energies, forces and stresses, and our own optimiser moves the atoms and the cell, with the stress corrected for the finite cutoff."}, "notes": ["Its times may leave out other runs that it had begun."], "structure": {"relaxed_in": null, "starting_structure": "a calculated one from the Materials Project", "before_relaxation": {"space_group": "P4/mmm", "cell": {"a": 4.696, "c": 7.536}, "sites": [["Ce", "1a", 0, 0, 0], ["Rh", "1b", 0, 0, 0.5], ["In", "1c", 0.5, 0.5, 0], ["In", "4i", 0, 0.5, 0.3048]]}}, "notes_on_the_results": {"notes": ["The electrons settled in another state when the bands were calculated."]}, "run_times": {"this_calculation": ["VASP, optB86b-vdW single point, 16 runs: from 1.8 min (7 atoms, 150 k-points, light settings) to 56 min (14 atoms, 144 k-points, spin-polarised) on 16 vCPUs, summing to 3.0 h.", "VASP, optB86b-vdW single point, 4 runs (28 atoms, spin-polarised): from 44 min to 92 min (both of those: 72 k-points) on 32 vCPUs, summing to 4.0 h.", "The learned potential PET-OMat, finite-difference Hessian to precondition DFT's relaxation, 2 runs (7 atoms): 11 to 13 s each on 4 vCPUs (AMD EPYC).", "VASP, optB86b-vdW relaxation, 2 runs (7 atoms, 128 k-points, spin-polarised, 3 steps): 8.1 to 12 min each on 16 vCPUs (Intel Xeon).", "VASP, optB86b-vdW single point with band energies, 3 runs (7 atoms, 288 k-points, bands at 88 k-points, spin-polarised): 15 to 36 min each on 16 vCPUs, summing to 68 min.", "Together these used 199 vCPU-hours."]}}